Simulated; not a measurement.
{"formula": "ScMgZrTi", "space_group": "P4mm", "property": "electric field gradients and quadrupole couplings", "method": {"name": "r²SCAN", "program": "dft", "known_error": "In our tests on 74 crystals, none a known magnet or with a U, 83 quadrupole couplings lay typically 10% from the measured ones, but small ones can be far off, and in four salts with nearly degenerate d orbitals Fe's Mössbauer splittings were mostly 1.6 to 3 times too large."}, "notes": ["The gradients are for atoms at rest. Vzz is the tensor's principal value of largest size. A coupling is the size of eQVzz/h, for the isotope's tabulated quadrupole moment Q (Stone, IAEA, INDC(NDS)-0833, 2021).", "The gradients are those of the magnetic state, whose order, uneven filling of the orbitals or slight distortion can give a site a gradient or an asymmetry that the structure's symmetry forbids. Where it makes a site's atoms differ, the largest is given. An NQR line leaves out the hyperfine field of that order, which would split it."], "caution": "Some of these results are doubtful; see the notes after them.", "values": {"sites": {"Sc": {"Vzz_1e21_V_per_m2": -1.24, "asymmetry": 0.0, "Vzz_axis": "along c", "isotope": "45Sc", "quadrupole_coupling_size_MHz": 6.58, "highest_NQR_line_MHz": 1.41}, "Mg": {"Vzz_1e21_V_per_m2": -1.23, "asymmetry": 0.0, "isotope": "25Mg", "quadrupole_coupling_size_MHz": 5.93, "highest_NQR_line_MHz": 1.78}, "Zr": {"Vzz_1e21_V_per_m2": -1.75, "asymmetry": 0.0, "isotope": "91Zr", "quadrupole_coupling_size_MHz": 7.45, "highest_NQR_line_MHz": 2.23}, "Ti": {"Vzz_1e21_V_per_m2": -0.01}}}, "structure": {"cell": {"a": 3.067, "c": 9.315}, "sites": [["Sc", "1a", 0, 0, 0], ["Mg", "1b", 0.5, 0.5, 0.2712], ["Zr", "1a", 0, 0, 0.542], ["Ti", "1b", 0.5, 0.5, 0.7638]], "relaxed_in": "r²SCAN", "starting_structure": "a calculated one from the Alexandria database"}, "ground_state": {"method": "r²SCAN", "program": "dft", "energy_above_hull_meV_per_atom": 66, "magnetic_order": "antiferromagnetic", "kind_of_order_is_decided_in_this_method": false}, "notes_on_the_results": {"notes": ["At Mg, Zr and Ti, a coarser mesh of k-points may change the gradient by up to a quarter, or by 0.04 × 10²¹ V/m² where it is small.", "At Ti the asymmetry comes out as 0.00, and 49Ti's coupling and highest NQR line as 0.033 and 0.007 MHz. Only Vzz is given as a value, and it shows only that the gradient is near zero, since in a metal so small a one may be mostly the k-mesh's noise.", "The remaining notes are on the crystal's structure and ground state.", "The magnetic order is undecided, since the lowest states are too close to rank with confidence. DFT often gives a metal weak moments that the real one lacks, so this one's may not be real."]}, "run_times": {"this_property": ["r²SCAN single point with electric field gradients, 2 runs (8 atoms, spin-polarised): 31 s (2,166 k-points) and 37 s (1,156 k-points) on 16 vCPUs (AMD EPYC)."]}}